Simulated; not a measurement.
{"formula": "NaCl", "space_group": "Fm-3m", "property": "the electronic and static permittivities, Born charges and optical vibrations at Γ", "method": {"name": "the dielectric response, starting from the crystal as relaxed in HSEsol", "program": "our DFT code", "run_in": "HSEsol", "as_run": ["Our DFT code calculated the response to a field and the vibrations at Γ by perturbation theory in HSEsol, for the relaxed crystal."], "by_quantity": ["birefringence: HSEsol, of the electrons alone, at long wavelengths; in size", "refractive index: HSEsol, of the electrons alone, at long wavelengths"], "in_general": "Perturbation theory gives the electronic permittivity and, except in most magnets, the Born charges. Where it can't take the ground state's functional, another stands in. Harmonic vibrations give the ions' part. Against measurements, r²SCAN's electronic permittivity was typically 5% off (HSE06's 2%), at worst 31% high or 66% low, and the top frequency 3%. Across 120 crystals, r²SCAN's static permittivity was typically 4% off below 20, and 21% above. Our DFT code gives the electrons' response and force constants. A repeat uses VASP. Our own scripts take slopes where runs give only forces or Berry phases, impose symmetry and sum rules, find the modes, and apply Gonze and Lee's formulas."}, "notes": ["Our DFT code calculated the response to a field and the vibrations at Γ by perturbation theory in HSEsol, for the relaxed crystal."], "values": {"electronic_permittivity": 2.44, "static_permittivity": 5.8, "refractive_index": 1.561, "birefringence": 0, "lowest_optical_vibration_at_Γ_in_cm⁻¹": 169, "highest_vibration_at_Γ_without_the_longitudinal_shift_in_cm⁻¹": 169, "highest_vibration_at_Γ_with_the_longitudinal_shift_in_cm⁻¹": 261}, "structure": {"cell": {"a": 5.584}, "sites": [["Na", "4a", 0, 0, 0], ["Cl", "4b", 0.5, 0.5, 0.5]], "relaxed_in": "HSEsol", "starting_structure": "a measured one from the Crystallography Open Database"}, "notes_on_the_results": {"notes": ["Electronic permittivity ε∞, with the ions held: 2.44. Well below the gap and above the vibrations, the mean gives a refractive index of 1.561.", "Born charges in e, as means over directions: Na +1.09, Cl −1.09.", "Static permittivity, with the ions free and the cell held: 5.80. The ions' part comes from the vibration at 169 cm⁻¹, whose kinetic energy is 61% Na and 39% Cl.", "Optical vibrations at Γ, without the longitudinal shift, in cm⁻¹: 169* (×3). Those marked * are infrared-active. With the field that a long polar wave brings, the highest frequency in any direction is 261 cm⁻¹."]}, "run_times": {"this_calculation": ["Our DFT code, HSEsol DFPT Γ-point phonons with their ground state (2 atoms, 6×6×6 k-mesh): 11 s on 16 vCPUs (Intel Xeon).", "Our DFT code, HSEsol single point (2 atoms, 4×4×4 k-mesh): 2 s on 16 vCPUs (Intel Xeon).", "Our DFT code, HSEsol DFPT permittivity and Born charges with their ground state (2 atoms, 4×4×4 k-mesh, 4×4×4 k-mesh for the field's response in a reduced basis, 3×3×3 k-mesh for the exact exchange in that response): 11 s on 16 vCPUs (Intel Xeon).", "Together these used 6.4 vCPU-minutes."]}}